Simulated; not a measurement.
{"formula": "C8H10I2", "space_group": "C2/c", "property": "refractive index and optical absorption", "method": {"name": "r²SCAN+rVV10 by independent particles, moved to HSE06's gap, without excitons, local fields, phonons or spin–orbit coupling", "program": "dft", "known_error": "In our tests on three crystals of molecules or rare-gas atoms the refractive index was 6 to 9% too high, partly because their relaxed cells are denser than the measured ones."}, "notes": ["Local fields, which are strong in a molecule or a molecular ion, would lower the index most along its bonds, and can halve the birefringence. If p, d or f levels of I form a band edge, spin–orbit coupling mixes them, which can brighten a weak or forbidden transition, though not one that parity forbids, and can shrink the spread between polarisations.", "The onsets rest on HSE06's gap, which is too narrow in such crystals, and leave out excitons, which lower a real edge and so take back much of that error, or reverse it. In our two tests, that gap lay 0.3 and 0.4 eV above the measured edge of absorption.", "Coordinates of k are in the reciprocal axes of the conventional cell.", "The remaining notes are on the crystal's structure and ground state.", "In a crystal of molecules, the gap in r²SCAN+rVV10 was typically 35 to 45% narrower than by G₀W₀ in our tests."], "values": {"refractive_index_at_long_wavelengths": 1.82, "electronic_permittivity": 3.31, "refractive_index_at_589_nm": 1.86, "refractive_index_at_589_nm_by_polarisation": {"at 18° from c": 1.79, "at 19° from a": 1.82, "along b": 1.98}, "birefringence_at_long_wavelengths": 0.167, "birefringence_at_589_nm": 0.193, "abbe_number": 26, "onset_of_direct_absorption_at_1_per_μm_eV": 4.57, "onset_above_band_gap_eV": 0.2, "onset_of_direct_absorption_at_10_per_μm_eV": 4.75, "direct_absorption_at_589_nm_per_μm": 0, "efficiency_of_an_ideal_solar_cell_0.5_μm_thick_by_direct_absorption_percent": 0.0}, "structure": {"cell": {"a": 12.774, "b": 8.838, "c": 10.704, "beta": 126.41}, "sites": [["C", "8f", 0.0168, 0.1605, 0.195], ["C", "8f", 0.0196, 0.4422, 0.1954], ["C", "8f", 0.0299, 0.3, 0.4063], ["C", "8f", 0.0926, 0.0614, 0.1897], ["H", "8f", 0.0024, 0.2965, 0.0196], ["H", "8f", 0.019, 0.4575, 0.8786], ["H", "8f", 0.1169, 0.0721, 0.1088], ["H", "8f", 0.1259, 0.4471, 0.2629], ["H", "8f", 0.1368, 0.3012, 0.4826], ["I", "8f", 0.1835, 0.1262, 0.8352]], "relaxed_in": "r²SCAN+rVV10", "starting_structure": "a measured one from the Crystallography Open Database"}, "ground_state": {"method": "r²SCAN+rVV10", "program": "dft", "energy_above_hull_meV_per_atom": 180, "magnetic_order": "none"}, "notes_on_the_results": {"notes": ["Every transition is moved up by 0.81 eV, which makes the least direct gap 4.41 eV, as in HSE06. The band gap in HSE06 is 4.37 eV, and without phonons nothing is absorbed between the two.", "The transition across r²SCAN+rVV10's least direct gap, at the zone-boundary point k = (1, 0, 0), is forbidden or nearly so: its Kane energy 2|p|²/m is under 0.01 eV. The first transition at that point whose mean Kane energy is 1 eV or more lies 1.23 eV higher.", "Some polarisation reaches 1 per μm at 4.51 eV, and at 4.69 eV all of them do, a spread of 0.18 eV. The first polarisation lies at 18° from a and the last nearly perpendicular to the ab plane, 67° apart.", "Up to 11 eV, the mean ε₂, smoothed by 0.1 eV, has peaks of 2.5 at 5.3 eV, 4.7 at 7.1 eV, 3.3 at 8.7 eV and 3.4 at 10.1 eV.", "Spin–orbit coupling, which is left out, narrows the band gap by 0.07 eV, but hardly changes the least direct one.", "The remaining notes are on the crystal's structure and ground state.", "Its volume ends 8% smaller than in the measured structure from which it began. The calculation leaves out thermal and zero-point expansion."]}, "run_times": {"this_property": ["HSE06 single point with band energies (40 atoms, 16 k-points, bands at 5 k-points): 22 s on 16 vCPUs (AMD EPYC).", "r²SCAN+rVV10 single point with independent-particle optics (40 atoms, 45 k-points, 185 bands, k·p interpolation between the k-points): 89 s on 16 vCPUs (Intel Xeon).", "r²SCAN+rVV10 single point with independent-particle optics (40 atoms, 45 k-points, 1 k-point for the optics, 65 empty bands): 15 s on 16 vCPUs (AMD EPYC).", "Together these used 34 vCPU-minutes."]}}